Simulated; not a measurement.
{"molecule": "GaH(OMe)2", "what": "The cross section and rate for the ionisation of hydridodimethoxogallium by electrons, with its polarisability, in the gas", "formula": "C2H7GaO2", "ligands": {"OMe": "methoxo"}, "about": "Each species is calculated as one molecule in vacuum, in its lowest form found. Molecules are chosen to fill series, and some have never been made.", "series": ["The ions of MH(OMe)2, in the gas", "The ions of Ga(OMe)2X, in the gas", "The ions of GaHX2, in the gas", "The ions of GaH₃₋ₙ(OMe)ₙ, in the gas", "The ions of GaH(OMe)ₙ, in the gas"], "method": {"structure": "The lowest form found of the neutral, a singlet, from starts that the learned potential OrbMol-v2 proposed. It was relaxed in ωB97X-D3(BJ), in PySCF.", "cross_section": "The binary-encounter-Bethe (BEB) model of Kim and Rudd (Phys. Rev. A 50, 3954), a formula with no fitted constant, on the binding and kinetic energies of Hartree–Fock orbitals from PySCF 2.15.1. Those are in def2-TZVP. The level with the largest share (99%) of the orbital that ωB97X-D3(BJ)'s ion lacks is moved to ωB97M-V's vertical ionisation energy, as is any that lies above that, and the others keep Hartree–Fock's energies, which are often too deep. The rates depend strongly on those levels, so they're rougher than the peak. It's the total over all the ions that a collision gives, but leaves out excitation followed by autoionisation. Orbitals of like energies are listed together. Atoms beyond Ne have that basis uncontracted, and SBKJC core potentials, after Huo and Kim (Chem. Phys. Lett. 319, 576). Ionisation from those cores is left out.", "on_G₀W₀'s_levels": "The same sum, on ωB97X-D3(BJ)'s orbitals in that basis, with their binding energies from PySCF's G₀W₀ (density-fitted, by analytic continuation), and with no level moved. Each estimates a band of the photoelectron spectrum, without spin–orbit coupling, though beyond about 20 eV a real band often breaks up into satellites. Levels that DFT puts deeper than 40 eV only keep DFT's energies, and are marked so. A level's make-up is Löwdin's, in the free atoms' orbitals.", "dipole_and_polarisability": "ωB97M-V without its VV10 term, in PySCF, with all electrons in x2c-TZVPPall and diffuse functions. The polarisability is the electronic part alone, from the dipole in small static fields."}, "checks_against_measurements": ["On 13 measured peak cross sections of main-group molecules (etchants, CO2 and halides of Si, Ga, Ge and Sn), BEB on Hartree–Fock's levels is off by a mean of 1.54 Å² (20.6%), and it misses the limits that were set beforehand (20% in values, 50% in their differences, and 85% of those with the right sign). Its mean signed error is -9.8%, and its largest is 3.71 Å². Its differences between related molecules are 38% off, and 10 of the 11 that are clearly not zero have the right sign. On those 13, BEB on G₀W₀'s levels is off by 22.7%, and misses the limits too. On 7 more (alcohols, oxides of nitrogen and C2H2), which are too few to judge, the two are off by 12.5% and 20.6%, or 16.1% and 19.5% with a rough value for SiMe4.", "The rates, and the cross sections away from the peak, aren't checked.", "On 240 measured photoelectron bands up to 20 eV, of 50 small closed-shell molecules with no metal (matched in order), G₀W₀ is off by a mean of 0.24 eV (1.6%) and at most 1.0 eV, which passes the limit of 3% that was set beforehand. On 58 measured first bands of closed shells, many with heavy atoms, G₀W₀ is off by a mean of 0.15 eV (1.3%) and at most 0.5 eV, which passes the limit of 3% that was set beforehand. Radicals' aren't checked.", "On 16 measured polarisabilities (of hydrides, halides, three metallocenes and OsO4), ωB97M-V is off by a mean of 0.31 Å³ (3.6%), which passes the limit of 6% that was set beforehand, as do its trends. It had no case like this one, so this counts as unchecked."], "vertical_ionisation_energy_eV": {"ωB97M-V": 10.01, "PBE0-D3(BJ)": 9.57, "r²SCAN-D4": 9.27, "B2GP-PLYP-D3(BJ)": 10.19, "CCSD(T)": 10.17}, "Hartree–Fock_orbitals_[binding_eV,kinetic_eV,electrons]": [[11.6, 55.8, 2, "moved to the ionisation energy"], [11.9, 56.8, 2], [12.2, 48.2, 4], [13.8, 33.5, 2], [15.7, 48.0, 2], [16.1, 46.2, 2], [16.5, 34.3, 4], [16.9, 37.0, 2], [18.1, 40.2, 2], [24.5, 46.2, 4], [32.0, 332.8, 6], [32.3, 351.7, 4], [35.9, 89.6, 4], [123.4, 166.7, 6], [179.3, 88.5, 2], [306.5, 436.0, 4], [558.7, 794.5, 4]], "BEB_cross_section_Å²": {"12 eV": 0.192, "15 eV": 1.09, "20 eV": 3.3, "30 eV": 6.96, "50 eV": 10.4, "70 eV": 11.5, "100 eV": 11.5, "200 eV": 9.72, "500 eV": 6.08, "1000 eV": 3.82}, "its_peak": {"eV": 86, "Å²": 11.6}, "BEB_rate_coefficient_for_Maxwellian_electrons_m³_per_s": {"kT = 2 eV": {"value": 1.7e-16, "with_the_methods'_highest_and_lowest_ionisation_energies": [1.6e-16, 2.2e-16]}, "kT = 3 eV": {"value": 1.6e-15, "with_the_methods'_highest_and_lowest_ionisation_energies": [1.5e-15, 1.8e-15]}, "kT = 5 eV": {"value": 1.2e-14, "with_the_methods'_highest_and_lowest_ionisation_energies": [1.2e-14, 1.3e-14]}, "kT = 10 eV": {"value": 6.9e-14, "with_the_methods'_highest_and_lowest_ionisation_energies": [6.8e-14, 7.2e-14]}}, "on_G₀W₀'s_levels": {"G₀W₀_levels_[binding_eV,kinetic_eV,electrons,make-up]": [[10.3, 60.5, 2, "77% O 2p"], [10.7, 61.8, 2, "69% O 2p"], [10.9, 51.5, 2, "63% O 2p"], [11.2, 52.5, 2, "58% O 2p, 25% H 1s"], [13.2, 38.2, 2, "39% H 1s"], [14.6, 47.6, 2, "39% C 2p, 35% O 2p"], [15.0, 46.2, 2, "43% O 2p, 27% C 2p"], [15.4, 33.0, 4, "50% C 2p, 24% H 1s"], [15.7, 37.0, 2, "43% C 2p, 29% O 2p"], [16.8, 40.8, 2, "38% O 2p, 22% C 2p"], [22.0, 55.7, 4, "36% C 2s, 32% H 1s"], [26.6, 342.1, 10, "96% Ga 3d"], [30.5, 78.2, 4, "63% O 2s"], [105.5, 165.5, 6, "100% Ga 3p", "DFT's"], [156.3, 87.9, 2, "99% Ga 3s", "DFT's"], [280.5, 435.6, 4, "99% C 1s", "DFT's"], [522.5, 793.9, 4, "100% O 1s", "DFT's"]], "BEB_cross_section_Å²": {"12 eV": 0.378, "15 eV": 1.44, "20 eV": 4.12, "30 eV": 8.12, "50 eV": 11.8, "70 eV": 12.9, "100 eV": 12.9, "200 eV": 10.8, "500 eV": 6.76, "1000 eV": 4.25}, "its_peak": {"eV": 84, "Å²": 13.0}, "BEB_rate_coefficient_for_Maxwellian_electrons_m³_per_s": {"kT = 2 eV": 2.3e-16, "kT = 3 eV": 2.1e-15, "kT = 5 eV": 1.5e-14, "kT = 10 eV": 8.1e-14}, "agreement": "Its first level, at 10.29 eV, is 3% above ωB97M-V's vertical ionisation energy. Its peak is 12% above that on Hartree–Fock's levels, and its rate at kT = 3 eV is 31% above theirs."}, "in_ωB97M-V": {"dipole_moment_D": 1.4, "mean_polarisability_Å³": 9.23}, "atoms_in_ωB97X-D3(BJ)_Å": "Ga 0.000 0.000 0.000; H -0.554 -0.008 1.441; C -0.518 -0.149 -2.744; O -1.038 -0.164 -1.425; H 0.570 -0.032 -2.766; H -0.777 -1.086 -3.249; H -0.969 0.678 -3.303; C 2.726 0.327 0.592; O 1.728 0.177 -0.396; H 2.321 0.329 1.614; H 3.260 1.271 0.440; H 3.449 -0.492 0.517", "run_times": ["ωB97X-D3(BJ) relaxations of a neutral species, with its vibrations, and its single points in four functionals and with spin–orbit coupling, and its ions at that structure, its Hartree–Fock orbitals and its dipole in small fields, in PySCF (12 atoms): 807 s on 4 vCPUs (AMD EPYC).", "ωB97X-D3(BJ) single points of a neutral and its cation, with the neutral's Hartree–Fock orbitals and G0W0 levels, in PySCF (12 atoms): 87 s on 4 vCPUs (AMD EPYC)."]}